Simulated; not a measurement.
{"formula": "BiTaO4", "space_group": "Pnna", "property": "formation and cohesive energy", "units": {"formation energy": "eV per atom", "cohesive energy": "eV per atom"}, "notes": ["The measured volume is a single paper's, mostly at room temperature, and other papers' can differ from it by 1 or 2%.", "These energies are for 0 K, without zero-point motion, and without spin–orbit coupling unless their method names it.", "The starting structure is a measured one from the Crystallography Open Database, with 24 atoms in the primitive cell.", "A method without structure_from relaxed the crystal itself. Its time sums all of its runs on this crystal, with any search of magnetic orders. A method with structure_from starts from that ground state, whose runs its time leaves out, and so does one with relaxed_again_from, which then relaxes the crystal by its own method. Runs on elements and free atoms, which many crystals share, are mostly left out too. Machines differ, so like runs' times can differ severalfold. K-points are counted before symmetry."], "calculated": {"the local density approximation": [{"method": "LDA", "program": "our DFT code", "notes": ["Its PAW files were made for PBE, and in tests two programs' LDA formation energies typically differed by 0.01 eV per atom, and by 0.02 in oxides."], "values": {"formation energy": -2.531}, "volume_above_measured_percent": -2.7, "vCPU_hours": 0.41, "longest_run": "Our DFT code, LDA relaxation (24 atoms, 36 k-points, 8 steps): 1.8 min on 4 vCPUs (Intel Xeon)"}], "GGAs": [{"method": "BLYP", "program": "our DFT code", "values": {"formation energy": -2.325}, "volume_above_measured_percent": 8.8, "vCPU_hours": 0.52, "longest_run": "Our DFT code, BLYP relaxation (24 atoms, 24 k-points, 10 steps): 2.8 min on 4 vCPUs (Intel Xeon)"}, {"method": "PBE", "program": "VASP 6.6.1", "values": {"formation energy": -2.216}, "volume_above_measured_percent": 4.7}, {"method": "PBE", "program": "our DFT code", "values": {"formation energy": -2.22}, "volume_above_measured_percent": 4.6, "vCPU_hours": 0.41, "longest_run": "Our DFT code, PBE relaxation (24 atoms, 24 k-points, 8 steps): 1.9 min on 4 vCPUs (Intel Xeon)"}, {"method": "PBEsol", "program": "our DFT code", "values": {"formation energy": -2.281}, "volume_above_measured_percent": 0.3, "vCPU_hours": 0.32, "longest_run": "Our DFT code, PBEsol relaxation (24 atoms, 24 k-points, 8 steps): 75 s on 4 vCPUs (Intel Xeon)"}, {"method": "PBEsol", "program": "VASP 6.6.1", "values": {"formation energy": -2.281}, "volume_above_measured_percent": 0.4}, {"method": "revPBE", "program": "our DFT code", "values": {"formation energy": -2.074}, "volume_above_measured_percent": 7.3, "vCPU_hours": 0.38, "longest_run": "Our DFT code, revPBE relaxation (24 atoms, 24 k-points, 8 steps): 82 s on 4 vCPUs (Intel Xeon)"}, {"method": "RPBE", "program": "our DFT code", "values": {"formation energy": -2.068}, "volume_above_measured_percent": 8.3, "vCPU_hours": 0.46, "longest_run": "Our DFT code, RPBE relaxation (24 atoms, 16 k-points, 9 steps): 2.1 min on 4 vCPUs (Intel Xeon)"}], "GGAs with dispersion forces": [{"method": "BEEF-vdW", "program": "VASP 6.6.1", "values": {"formation energy": -2.243}, "volume_above_measured_percent": 5.6}, {"method": "optB86b-vdW", "program": "VASP 6.6.1", "values": {"formation energy": -2.379}, "volume_above_measured_percent": 1.4}, {"method": "optB88-vdW", "program": "VASP 6.6.1", "values": {"formation energy": -2.46}, "volume_above_measured_percent": 2.6}, {"method": "PBE+D3", "program": "our DFT code", "values": {"formation energy": -2.258}, "volume_above_measured_percent": 1.7, "vCPU_hours": 0.4, "longest_run": "Our DFT code, PBE+D3 relaxation (24 atoms, 16 k-points, 10 steps): 80 s on 4 vCPUs (Intel Xeon)"}, {"method": "rev-vdW-DF2", "program": "VASP 6.6.1", "values": {"formation energy": -2.368}, "volume_above_measured_percent": 1.9}, {"method": "revPBE+D3", "program": "our DFT code", "values": {"formation energy": -2.158}, "volume_above_measured_percent": 1.5, "vCPU_hours": 0.38, "longest_run": "Our DFT code, revPBE+D3 relaxation (24 atoms, 16 k-points, 10 steps): 1.9 min on 4 vCPUs (Intel Xeon)"}, {"method": "rVV10", "program": "VASP 6.6.1", "values": {"formation energy": -2.414}, "volume_above_measured_percent": 4.4}, {"method": "vdW-DF-cx", "program": "VASP 6.6.1", "values": {"formation energy": -2.315}, "volume_above_measured_percent": 0.4}, {"method": "vdW-DF2", "program": "VASP 6.6.1", "values": {"formation energy": -2.522}, "volume_above_measured_percent": 9.4}, {"method": "vdW-DF3-opt2", "program": "VASP 6.6.1", "values": {"formation energy": -2.403}, "volume_above_measured_percent": 1.4}], "meta-GGAs": [{"method": "LAK", "program": "VASP 6.6.1", "values": {"formation energy": -2.496}, "volume_above_measured_percent": 3.8}, {"method": "MS2", "program": "VASP 6.6.1", "values": {"formation energy": -2.243}, "volume_above_measured_percent": 0.2}, {"method": "revTPSS", "program": "VASP 6.6.1", "notes": ["In our tests this functional took one or more elements, which it isn't run on, to energies that seem too low by over 0.1 eV per atom. A compound could do the same."], "values": {"formation energy": -2.218}, "volume_above_measured_percent": 1.3}, {"method": "r²SCAN", "program": "our DFT code", "values": {"formation energy": -2.427, "cohesive energy": 6.03}, "volume_above_measured_percent": 1.1, "vCPU_hours": 0.54, "longest_run": "Our DFT code, r²SCAN relaxation (24 atoms, 24 k-points, 8 steps): 72 s on 4 vCPUs (AMD EPYC)"}, {"method": "r²SCAN", "program": "VASP 6.6.1", "values": {"formation energy": -2.429, "cohesive energy": 5.99}, "volume_above_measured_percent": 1.1}, {"method": "r²SCAN", "program": "ABINIT 10.8.3", "notes": ["With this program's PAW files, the formation energies of some oxides, nitrides and fluorides lay 0.04 to 0.07 eV per atom from another program's in tests."], "values": {"formation energy": -2.421}, "volume_above_measured_percent": 1.1}, {"method": "r²SCAN+D3", "program": "our DFT code", "values": {"formation energy": -2.448}, "volume_above_measured_percent": -0.1, "vCPU_hours": 0.6, "longest_run": "Our DFT code, r²SCAN+D3 relaxation (24 atoms, 16 k-points, 8 steps): 2.5 min on 4 vCPUs (Intel Xeon)"}, {"method": "r²SCAN+D4", "program": "our DFT code", "values": {"formation energy": -2.472}, "volume_above_measured_percent": 0.2, "vCPU_hours": 0.56, "longest_run": "Our DFT code, r²SCAN+D4 relaxation (24 atoms, 24 k-points, 7 steps): 2.6 min on 4 vCPUs (Intel Xeon)"}, {"method": "r²SCAN+rVV10", "program": "our DFT code", "values": {"formation energy": -2.476, "cohesive energy": 6.19}, "volume_above_measured_percent": -0.4, "vCPU_hours": 1.0, "longest_run": "Our DFT code, r²SCAN+rVV10 single point (24 atoms, 24 k-points, spin-polarised): 82 s on 4 vCPUs (Intel Xeon)"}, {"method": "SCAN", "program": "VASP 6.6.1", "values": {"formation energy": -2.336}, "volume_above_measured_percent": 0.4}, {"method": "r²SCAN+rVV10, corrected for spin–orbit coupling", "program": "our DFT code", "structure_from": "r²SCAN+rVV10", "spin_orbit_shift_from": {"formation energy": "r²SCAN+rVV10+SOC in our DFT code"}, "values": {"formation energy": -2.398}, "vCPU_hours": 2.5, "longest_run": "Our DFT code, r²SCAN+rVV10+SOC single point with band energies (24 atoms, 16 k-points, with a search for the band edges over many further k-points): 6.6 min on 16 vCPUs (AMD EPYC)"}, {"method": "r²SCAN, corrected for spin–orbit coupling", "program": "our DFT code", "structure_from": "r²SCAN", "spin_orbit_shift_from": {"formation energy": "r²SCAN+SOC in our DFT code"}, "values": {"formation energy": -2.347}, "vCPU_hours": 4.4, "longest_run": "Our DFT code, r²SCAN+SOC single point with band energies (24 atoms, 18 k-points, with a search for the band edges over many further k-points): 16 min on 16 vCPUs (AMD EPYC)"}], "hybrid functionals": [{"method": "B3LYP", "program": "our DFT code", "values": {"formation energy": -2.406}, "volume_above_measured_percent": 4.9, "vCPU_hours": 1.5, "longest_run": "Our DFT code, B3LYP relaxation (24 atoms, 8 k-points, 8 steps): 2.8 min on 16 vCPUs (AMD EPYC)"}, {"method": "HSE06", "program": "our DFT code", "values": {"formation energy": -2.262}, "volume_above_measured_percent": 1.2, "vCPU_hours": 2.0, "longest_run": "Our DFT code, HSE06 relaxation (24 atoms, 8 k-points, 6 steps): 2.5 min on 16 vCPUs (AMD EPYC)"}, {"method": "HSE06", "program": "VASP 6.6.1", "values": {"formation energy": -2.256}, "volume_above_measured_percent": 1.1}, {"method": "HSE06+D3", "program": "our DFT code", "values": {"formation energy": -2.267}, "volume_above_measured_percent": -2.0, "vCPU_hours": 2.4, "longest_run": "Our DFT code, HSE06+D3 relaxation (24 atoms, 8 k-points, 6 steps): 3.9 min on 16 vCPUs (Intel Xeon)"}, {"method": "HSEsol", "program": "our DFT code", "values": {"formation energy": -2.326}, "volume_above_measured_percent": -1.6, "vCPU_hours": 2.8, "longest_run": "Our DFT code, HSEsol relaxation (24 atoms, 8 k-points, 7 steps): 7.1 min on 16 vCPUs (AMD EPYC)"}, {"method": "PBE0", "program": "our DFT code", "values": {"formation energy": -2.283}, "volume_above_measured_percent": 1.2, "vCPU_hours": 2.4, "longest_run": "Our DFT code, PBE0 relaxation (24 atoms, 8 k-points, 7 steps): 4.9 min on 16 vCPUs (Intel Xeon)"}, {"method": "r²SCAN0", "program": "our DFT code", "values": {"formation energy": -2.416}, "volume_above_measured_percent": -0.6, "vCPU_hours": 2.0, "longest_run": "Our DFT code, r²SCAN0 relaxation (24 atoms, 8 k-points, 9 steps): 4.0 min on 16 vCPUs (AMD EPYC)"}, {"method": "r²SCANh", "program": "our DFT code", "values": {"formation energy": -2.421}, "volume_above_measured_percent": 0.4, "vCPU_hours": 2.0, "longest_run": "Our DFT code, r²SCANh relaxation (24 atoms, 8 k-points, 6 steps): 3.8 min on 16 vCPUs (Intel Xeon)"}, {"method": "HSE06, corrected for spin–orbit coupling", "program": "our DFT code", "structure_from": "HSE06", "spin_orbit_shift_from": {"formation energy": "r²SCAN+SOC in our DFT code"}, "values": {"formation energy": -2.182}, "vCPU_hours": 6.2, "longest_run": "Our DFT code, r²SCAN+SOC single point with band energies (24 atoms, 18 k-points, with a search for the band edges over many further k-points): 11 min on 16 vCPUs (Intel Xeon)"}]}, "without_a_value": [{"methods": ["AM05 in VASP"], "why": "It ran, and gave no value of this that we count. Its report says: Elemental O couldn't be calculated in AM05, so there is no formation energy."}, {"methods": ["r²SCAN-L in VASP"], "why": "Our set-up doesn't run it."}, {"methods": ["OFR2 in VASP"], "why": "Our set-up doesn't run it."}]}